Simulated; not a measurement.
{"step": "TaNBr2* + H* → TaNBr* + HBr*", "face": "ε-TaN(10-11)", "about": "Part of a network of reactions for the thermal atomic layer deposition of TaN on itself. The slab was cut from the crystal at rev-vdW-DF2's lattice (a = 5.210, c = 2.913 Å), and is 9.2 Å thick, with its lowest 58% of atoms held and N outermost. In rev-vdW-DF2 it had the lowest surface energy of 12 endings with the film's own formula, of 4 low-index faces that aren't polar, each in its smallest cell. In rev-vdW-DF2's tests of this slab with Cl, CO and an adatom, a finer k-mesh than the energies' moved an energy of adsorption by up to 0.02 eV (0.7%), a wider cell (where the site was the same) by 0.006 eV (0.3%), and more held layers by 0.03 eV (1.1%), where the percentages are of those energies' mean size. Vibrations are taken on a rigid slab, so by the reduced mass the stretch of a bond to one of its N, other than H's, can be a quarter or more too low. The film is taken to be this form of the crystal, though it may grow in another, or be amorphous.", "method": "Plane-wave PAW DFT in our DFT code. rev-vdW-DF2 made the structures and vibrations, from starts that learned potentials proposed, and r²SCAN+rVV10, optB88-vdW and RPBE are single points on those structures. optB88-vdW is close kin to rev-vdW-DF2, so their agreement shows little, and RPBE has no dispersion, so it binds large fragments too weakly. A star marks what is adsorbed. Each fragment is alone in its cell on a clean face, where a film that grows is crowded and rough. Energies are electronic, with no zero-point energy unless they say so. The slab is Ta48N48, with its lowest 56 atoms held, in a cell of 1.12 nm² by 27.5 Å, with a dipole correction. Its k-mesh is 2×2 shifted for structures and 3×3 shifted for energies, which are extrapolated from a Gaussian smearing of 0.2 eV. Each energy had a search for lower electronic states. rev-vdW-DF2's also tested for a magnet, and the other methods have spin only where it found one. Wavenumbers are with the slab held still, so by the reduced mass the stretch of a bond to one of its atoms is too low, by up to about half where that atom is much the lighter. Reactants and products are each at their lowest found, and apart, from runs that aren't among those timed here. Atoms count as bonded within 1.22 times the sum of their covalent radii plus 0.1 Å, and hollows of different stacking aren't told apart.", "search": "The learned potential PET-MAD began 36 scans and 80 guesses with the bonds half made, and refined the lowest, which it also tried at 24 other places. Another learned potential climbed from 32 copies of the lowest tops. DFT tried 1 of the lowest paths, and a lower one may exist. Moves between sites and conformers are taken to be faster than the step. One calculator jumped between all these structures, which is the likely cause of any warning on its trajectory's energy.", "known_errors": ["Against 15 barriers of small molecules on Ru, Rh, Ir and NiAl, derived from measurements (three are those of functionals that match molecular beams, one of them RPBE), the mean absolute error was 0.41 eV (46% of the mean size) in rev-vdW-DF2, 0.50 (55%) in r²SCAN+rVV10, 0.35 (39%) in optB88-vdW and 0.16 (18%) in RPBE. On average rev-vdW-DF2 put the 7 from the gas 0.56 eV (77%) too low, the 5 splittings on the surface 0.29 eV (31%) too low and the 3 recombinations 0.28 eV (22%) too high. In rev-vdW-DF2, 29 differences between them of over 0.2 eV (0.87 on average) were 58% off, and 86% had the right sign. So rev-vdW-DF2 missed our pass mark (0.2 eV and 25%, with differences under 50% off and 85% right in sign). RPBE met it. Trends between faces are barely tested. No measured case had a halogen, a precursor or a large ligand, or was on Mo or a silicide.", "In all 26 whole reactions that were checked against tabulated enthalpies (of metal halides, carbonyls and RuO₄), all four methods put the way from the gaseous precursor to the film too far uphill, by a mean 1.6 to 1.9 eV a molecule (47% to 57% of the mean size). Their spread doesn't show this error, and how it's shared among the steps is unknown.", "A random 162 steps were searched again on PET-MAD alone, about three times as hard and from another seed. In rev-vdW-DF2 its top was over 0.1 eV lower (about 14% of a typical barrier) in 24, and that much higher in 11. Only 10 of the lower ones were converged saddles that lead to the products, and those were at most 0.5 eV lower.", "As a test of the program alone, VASP made r²SCAN+rVV10 single points on the same structures for 1099 steps of smaller fragments without spin. Its barriers differed from our DFT code's by a mean 0.004 eV (0.6% of their mean size), and by at most 0.03."], "outcome": "On the lowest proposed path DFT couldn't converge this step's saddle, so the barrier is only an estimate, which may be too high or too low. The top is no stationary point: DFT relaxed it with its reacting coordinates held where PET-MAD's path was highest, and with springs on any other bond within the adsorbate that was about to part. ", "reaction_energy_eV": {"rev-vdW-DF2": 2.57, "r²SCAN+rVV10": 2.81, "optB88-vdW": 2.67, "RPBE": 2.51, "range": "0.30 eV, 11% of their mean size (0.24 eV without RPBE)", "signs": "agree"}, "in_rev-vdW-DF2": {"apart": {"TaNBr2*": "Ta to 1 N and 4 Ta; Br to 1 Ta; N to 2 Ta", "H*": "H to 2 Ta", "TaNBr*": "Ta to 2 N and 4 Ta; N to 2 Ta", "HBr*": "Br to 1 Ta"}, "at_the_top": {"bonds_to_the_slab_Å": {"Ta1–N(s)": [1.97, 2.1], "Ta1–Ta(s)": [2.86, 3.0, 3.01, 3.51], "Br2–Ta(s)": [2.67], "N4–Ta(s)": [2.11, 2.27], "H5–Ta(s)": [2.08]}, "own_bonds_Å": {"Ta1–Br3": 2.47, "Ta1–N4": 1.89, "Br2–H5": 1.48}, "bader_charge_e": -0.3, "bader_charges_e": {"Ta1": 1.97, "Br2": -0.27, "Br3": -0.57, "N4": -1.39, "H5": -0.05}, "work_function_eV": {"clean": 4.28, "with_it": 4.61}, "d_band_centre_of_the_bonded_atoms_when_clean_eV": 0.92, "largest_move_of_a_slab_atom_Å": 0.18, "wavenumbers_cm-1": "447i 95i 28 35 79 99 118 141 175 258 310 479 569 681 1794", "structure_Å": "Ta1 0.00 0.00 1.06; Br2 2.20 4.78 2.02; Br3 -0.40 0.76 3.37; N4 1.51 -1.10 0.79; H5 2.98 4.09 0.98; Ta(s) -1.62 0.32 -1.28; Ta(s) 0.32 2.91 -0.88; Ta(s) 0.44 -2.33 -0.79; N(s) 0.43 0.87 -0.81; Ta(s) 2.58 0.21 -0.48; N(s) -1.20 -1.27 0.16; Ta(s) 2.61 5.48 -0.52"}}, "notes": ["In rev-vdW-DF2, r²SCAN+rVV10, optB88-vdW, RPBE the top lies below the reactants or the products, so the barrier is only the rise to the higher of those."], "run_times": ["a search for a fragment's poses with the learned potential PET-MAD (100 atoms): 912 s on 16 vCPUs (Intel Xeon).", "a search for a step's saddles with the learned potential PET-MAD (101 atoms): 1,093 s on 16 vCPUs (Intel Xeon).", "rev-vdW-DF2 search for a saddle and its ends in our DFT code, with the learned potential PET-MAD choosing the steps, 2 runs (101 atoms): 1,102 to 1,621 s each on 16 vCPUs (AMD EPYC, Intel Xeon).", "rev-vdW-DF2 relaxation of a slab in our DFT code (96 atoms): 72 s on 16 vCPUs (AMD EPYC).", "rev-vdW-DF2 single point on a slab in our DFT code, with a search for lower electronic states, 3 runs (96 to 101 atoms): 88 to 2,135 s each on 16 vCPUs (AMD EPYC, Intel Xeon).", "r²SCAN+rVV10 single point on a slab in our DFT code, with a search for lower electronic states, 2 runs (96 to 101 atoms): 280 to 498 s each on 16 vCPUs (AMD EPYC, Intel Xeon).", "optB88-vdW single point on a slab in our DFT code, with a search for lower electronic states, 2 runs (96 to 101 atoms): 127 to 136 s each on 16 vCPUs (AMD EPYC, Intel Xeon).", "RPBE single point on a slab in our DFT code, with a search for lower electronic states, 2 runs (96 to 101 atoms): 75 to 103 s each on 16 vCPUs (AMD EPYC, Intel Xeon).", "searches for saddles and their ends with a learned potential, and not DFT (101 atoms): 33 s on one shared H100.", "rev-vdW-DF2 force constants of an adsorbate by finite differences in our DFT code (101 atoms): 831 s on 16 vCPUs (AMD EPYC)."]}